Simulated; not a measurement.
{"formula": "BaB2Se6", "space_group": "Cmce", "property": "point defect", "of": {"defect": "As on Se's site", "site": ["Se", "16g", 0.208, 0.1853, 0.5921]}, "method": {"name": "HSE06 supercell at one k-point, with the atoms held where r²SCAN left them after a search in PBEsol, and corrected for its size", "program": "VASP 6.6.1, with our DFT code for the band gap and the permittivities, and pydefect 0.10.1 for the correction"}, "notes": ["Only the nearest neighbours are listed, so longer bonds may be left out.", "The remaining notes are on the crystal's structure and ground state.", "The gap in r²SCAN is typically 20 to 30% too narrow, by our tests."], "caution": "Some of these results are doubtful; see the notes after them.", "structure": {"cell": {"a": 11.398, "b": 7.715, "c": 10.515}, "sites": [["Ba", "4a", 0, 0, 0], ["B", "8d", 0.3867, 0, 0], ["Se", "8f", 0, 0.0993, 0.3634], ["Se", "16g", 0.208, 0.1853, 0.5921]], "relaxed_in": "r²SCAN", "starting_structure": "a measured one from the Crystallography Open Database"}, "values": {"host_band_gap_eV": 2.71, "stable_charges": [1, 0, -1], "transition_levels": [{"charges": "+1/0", "above_valence_band_eV": 0.84, "below_conduction_band_eV": 1.87}, {"charges": "0/-1", "above_valence_band_eV": 1.23, "below_conduction_band_eV": 1.48}]}, "ground_state": {"method": "r²SCAN", "program": "our DFT code", "energy_above_hull_meV_per_atom": 4, "magnetic_order": "none"}, "notes_on_the_results": {"notes": ["Charges from +1 to −1 were calculated, in a supercell of 54 atoms whose images lie 10.5 Å apart. There, at one mean-value k-point, away from Γ, VASP relaxed ten defect structures with PBEsol, and then, with r²SCAN, the best at each charge that the defect held. A relaxation stops, often at its first step in the second functional, once it is predicted to gain under 4 meV more in the first or 8 meV in the second, and that gain is counted. One that runs out of steps may have up to 50 meV left. The size correction (after Kumagai and Oba) uses a static permittivity taken as 10.9 to 18.0 by axis. In our DFT code's perturbation theory with r²SCAN a polar vibration is too near zero in frequency to fix the permittivity, and that vibration is taken as real and very soft. Of two sites it is on the one that is lowest at a charge of −1, by 0.47 eV in PBEsol. Its other charges were started only there, and on another site its levels may differ.", "VASP then ran HSE06 on three of the defect's structures and on the perfect cell, with the atoms held. Those are the states that were stable in r²SCAN or might become so, and the hybrid hasn't tested any other charge. The valence-band top is the perfect cell's highest level, moved by r²SCAN's step from its k-point to the true top, and the gap of 2.7 eV is HSE06's by our DFT code.", "As the Fermi level rises through the gap, the defect's charge goes from +1 to 0, then −1. (+1/0) lies 0.84 eV above the valence-band top and 1.87 eV below the conduction-band bottom. (0/−1) lies 1.23 eV above the valence-band top and 1.48 eV below the conduction-band bottom.", "Counting from the valence-band top, the study from r²SCAN's energies, in the same gap, has (+1/0) at 0.74 eV; (0/−1) at 1.16 eV.", "At a charge of −1, it has 1 B at 2.03 Å and 1 Se at 2.43 Å, where Se had 1 B at 2.04 Å and 1 Se at 2.38 Å. At a charge of 0, with one unpaired electron and 60% of the atoms' spin on one As, it has 1 B at 2.04 Å and 1 Se at 2.36 Å, where Se had 1 B at 2.04 Å and 1 Se at 2.38 Å. At a charge of +1, it has 1 B at 2.03 Å and 1 Se at 2.35 Å, where Se had 1 B at 2.04 Å and 1 Se at 2.38 Å, and lies 0.6 Å off the site.", "HSE06 often makes so wide a gap too narrow, by a few tenths of an eV or, in the widest, by over 2 eV, so levels may lie further from one edge or both than is given, and one just inside the true gap may be missed."], "on_the_method": {"known_error": "Only two deep acceptors' levels were checked, which were 0.06 and 0.13 eV deeper than measured."}}, "run_times": {"this_property": ["Our DFT code, r²SCAN single point, 2 runs (18 atoms): 11 s (24 k-points) and 25 s (96 k-points) on 4 vCPUs (AMD EPYC).", "Our DFT code, HSE06 single point with band energies (18 atoms, 24 k-points, bands at 3 k-points): 4.5 min on 16 vCPUs (AMD EPYC).", "Our DFT code, r²SCAN single point with band energies (18 atoms, 63 k-points, bands at 4 k-points): 19 s on 4 vCPUs (AMD EPYC).", "Our DFT code, r²SCAN DFPT Γ-point phonons, permittivity and Born charges with their ground state (18 atoms, 32 k-points, further k-points of its own for the field's response): 1.8 min on 16 vCPUs (AMD EPYC).", "Our DFT code, r²SCAN DFPT Γ-point phonons with their ground state (18 atoms, 144 k-points): 2.5 min on 16 vCPUs (AMD EPYC).", "pydefect, finite-size charge corrections, 11 runs: 2 to 3 s each on 4 vCPUs, summing to 23 s.", "Its runs, timed or not, include those on the perfect crystal, and the semilocal search for the defect's structures."]}}